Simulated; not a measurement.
{"formula": "Co5RuAl6", "space_group": "Cmmm", "property": "relaxed structure and formation energy", "method": {"name": "r²SCAN", "program": "dft", "known_error": "On magnetic metals in our tests, it missed measured formation enthalpies by 0.08 eV per atom and volumes by 2% on average. Its competing phases and elements may have used any of our builds. Put on one zero, their energies agreed within 0.13 meV per atom in nine of ten, but about one magnetic run in fifty ended in another state."}, "notes": ["A learned potential took the relaxation's first steps, and DFT finished it. No distortion of lower symmetry was looked for, except any that an order of spins or orbitals brings, so the crystal may be unstable against one.", "The hull is built from a list of measured and predicted phases of these elements, in the same method. Most of those were relaxed by a learned potential and then loosely by DFT, which in a few left the potential's cell as it was.", "In our tests the cohesive energies of 22 transition metals missed by 0.4 eV per atom on average, and a compound carries its elements' errors in proportion.", "The states at the Fermi level are averaged over about 0.1 eV.", "A label such as Co1 counts that element's sites, in the structure's order.", "The formation energy is relative to ferromagnetic fcc Co (lower in r²SCAN than its usual form), hcp Ru and fcc Al.", "Our list of phases has no other structure of this formula, so none was compared.", "r²SCAN puts the magnetic metals Cr, Fe and Co too low in energy beside many of their compounds, so one that has been made can seem unstable, most of all where that element is among its competing phases. In our tests, the formation energies of CoSb, Co₂P, Zr₂Co, HfCo₂, FeGe, FeSi and Cr₃Si lay about 0.1 to 0.2 eV per atom above measured ones, but those of Pt's alloys with Cr or Fe (CrPt₃, FePt, FePt₃ and Fe₃Pt) lay about as far below."], "caution": "Some of these results are doubtful; see the notes after them.", "structure": {"cell": {"a": 4.027, "b": 12.085, "c": 5.762}, "sites": [["Co", "2a", 0, 0, 0], ["Co", "4i", 0, 0.3324, 0], ["Co", "4j", 0, 0.331, 0.5], ["Ru", "2d", 0, 0, 0.5], ["Al", "4l", 0, 0.5, 0.2453], ["Al", "8n", 0, 0.1685, 0.249]], "relaxed_in": "r²SCAN", "before_relaxation": {"source": "a calculated one from the Alexandria database", "space_group": "Cmmm", "cell": {"a": 4.074, "b": 12.228, "c": 5.765}, "sites": [["Co", "2a", 0, 0, 0], ["Co", "4i", 0, 0.3323, 0], ["Co", "4j", 0, 0.3313, 0.5], ["Ru", "2d", 0, 0, 0.5], ["Al", "4l", 0, 0.5, 0.2447], ["Al", "8n", 0, 0.1684, 0.2485]]}}, "values": {"formation_energy_eV_per_atom": -0.572, "energy_above_hull_meV_per_atom": 0, "cohesive_energy_eV_per_atom": 4.86, "band_gap_eV": 0.0, "states_at_fermi_level_per_eV_per_atom": 0.21, "unenhanced_sommerfeld_coefficient_mJ_per_K2_per_mol_of_atoms": 0.5, "density_g_per_cm3": 6.6, "volume_Å3_per_atom": 11.68, "magnetic_order": "antiferromagnetic", "kind_of_order_is_decided_in_this_method": false, "net_moment_μB_per_formula_unit": 0.0, "dimensions_of_bonding": 3, "is_polar": false, "nearest_neighbours_Å": {"Co–Al": 2.44, "Ru–Al": 2.49}, "neighbours": {"Co1": "8 Al (4 at 2.46 and 4 at 2.49 Å), 4 Co at 2.86 Å and 2 Ru at 2.88 Å", "Co2": "8 Al (2 at 2.45 and 6 at 2.47 Å) and 6 Co (2 at 2.83, 2 at 2.86 and 2 at 2.88 Å)", "Co3": "8 Al (2 at 2.44, 4 at 2.48 and 2 at 2.51 Å), 4 Co (2 at 2.81 and 2 at 2.88 Å) and 2 Ru at 2.87 Å", "Ru": "8 Al (4 at 2.49 and 4 at 2.50 Å) and 6 Co (4 at 2.87 and 2 at 2.88 Å)", "Al1": "6 Co (2 at 2.46, 2 at 2.47 and 2 at 2.51 Å), 2 Ru at 2.49 Å and 6 Al (1 at 2.83, 4 at 2.86 and 1 at 2.94 Å)", "Al2": "7 Co at 2.44 to 2.49 Å, 1 Ru at 2.50 Å and 6 Al at 2.82 to 2.89 Å"}, "lowest_mixture_of_other_formulas": [{"formula": "CoAl", "space_group": "Pm-3m", "share_of_atoms": 0.667, "formation_energy_eV_per_atom": -0.537, "structure_is_from": "the Materials Project"}, {"formula": "CoRuAl2", "space_group": "Fm-3m", "share_of_atoms": 0.333, "formation_energy_eV_per_atom": -0.642, "structure_is_from": "the Materials Project"}], "energy_above_that_mixture_meV_per_atom": 0}, "notes_on_the_results": {"notes": ["The relaxed crystal is itself among the listed phases, one from Alexandria.", "The magnetic order is undecided, since the lowest states are too close to rank with confidence. DFT often gives a metal weak moments that the real one lacks, so this one's may not be real."]}, "run_times": {"relaxation_and_ground_state": ["The learned potential PET-OMat, first guess at the structure, which DFT may not use (12 atoms): 7 s on 4 vCPUs (Intel Xeon).", "r²SCAN single point, 3 runs (12 atoms): from 10 s (320 k-points, light settings) to 19 s (576 k-points) on 4 vCPUs (AMD EPYC), summing to 42 s.", "r²SCAN single point, 10 runs (spin-polarised): from 9 s (12 atoms, 320 k-points, light settings) to 48 s (24 atoms, 160 k-points, light settings) on 16 vCPUs (AMD EPYC), summing to 3.4 min.", "r²SCAN relaxation, 3 runs (12 atoms): from 9 s (270 k-points, 5 steps) to 37 s (270 k-points, spin-polarised, 6 steps) on 16 vCPUs (AMD EPYC), summing to 72 s.", "r²SCAN single point with band energies (12 atoms, 576 k-points, bands at 261 k-points, spin-polarised): 51 s on 16 vCPUs (AMD EPYC).", "Together these used 91 vCPU-minutes."]}}